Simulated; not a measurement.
{"formula": "RbGaCr2O8", "space_group": "C2/m", "property": "refractive index and optical absorption", "method": {"name": "r²SCAN by independent particles, moved to HSE06's gap, without excitons, local fields, phonons or spin–orbit coupling", "program": "dft", "known_error": "In our tests on 54 crystals with direct gaps over 1.2 eV, it missed the refractive index measured below the gap by 3% on average, while Abbe numbers were about a quarter too high, and absorption near the edge was often only half the measured."}, "notes": ["The chromate ion also absorbs light below this gap, by an excitation within the ion, so the gap is no edge of absorption. The onsets and the Abbe number are then too high, and the index too low.", "The onsets share the error of HSE06's gap. We have no test on chromates, and in our tests on 35 oxides of other early transition metals with wide gaps, HSE06 lay 1.0 eV above the measured edge of absorption on average.", "Coordinates of k are in the reciprocal axes of the conventional cell.", "The remaining notes are on the crystal's structure and ground state.", "In a chromate or an alkali metal's vanadate, the gap in r²SCAN can be too wide, as four were by 15 to 23% in our tests."], "structure": {"cell": {"a": 8.59, "b": 5.442, "c": 8.035, "beta": 95.94}, "sites": [["Rb", "2a", 0, 0, 0], ["Ga", "2c", 0, 0, 0.5], ["Cr", "4i", 0.3771, 0, 0.695], ["O", "4i", 0.2278, 0, 0.5518], ["O", "4i", 0.3231, 0, 0.8794], ["O", "8j", 0.0159, 0.2491, 0.327]], "relaxed_in": "r²SCAN", "starting_structure": "a calculated one from the Materials Cloud three-dimensional crystals database, as copied in the data set Massive Atomic Diversity"}, "values": {"refractive_index_at_long_wavelengths": 1.97, "electronic_permittivity": 3.88, "refractive_index_at_589_nm": 2.05, "refractive_index_at_589_nm_by_polarisation": {"nearly perpendicular to the bc plane": 2.02, "along b": 2.06, "at 7° from c": 2.06}, "birefringence_at_long_wavelengths": 0.046, "birefringence_at_589_nm": 0.047, "abbe_number": 16, "onset_of_direct_absorption_at_1_per_μm_eV": 3.92, "onset_above_band_gap_eV": 0.16, "onset_of_direct_absorption_at_10_per_μm_eV": 4.03, "direct_absorption_at_589_nm_per_μm": 0, "efficiency_of_an_ideal_solar_cell_0.5_μm_thick_by_direct_absorption_percent": 0.1}, "ground_state": {"method": "r²SCAN", "program": "dft", "energy_above_hull_meV_per_atom": 0, "magnetic_order": "none"}, "notes_on_the_results": {"notes": ["Every transition is moved up by 1.14 eV, which makes the least direct gap 3.92 eV, as in HSE06. The band gap in HSE06 is 3.76 eV, and without phonons nothing is absorbed between the two.", "The transition across r²SCAN's least direct gap, at the zone-boundary point k = (1, 0, 0), is weak: its Kane energy 2|p|²/m is 0.47 eV, as a mean over polarisations. The first transition at that point whose mean Kane energy is 1 eV or more lies 2.83 eV higher.", "Some polarisation reaches 1 per μm at 3.92 eV, and at 4.23 eV all of them do, a spread of 0.30 eV. The first polarisation lies at 33° from a and the last at 47° from a, 80° apart.", "Up to 11 eV, the mean ε₂, smoothed, has peaks of 5.3 at 4.8 eV, 6.2 at 6.7 eV and 4.1 at 8.0 eV."]}, "run_times": {"this_property": ["HSE06 single point with band energies (12 atoms, 63 k-points, bands at 8 k-points): 20 s on 16 vCPUs (AMD EPYC).", "r²SCAN single point with independent-particle optics, 2 runs (12 atoms, 96 k-points): 25 s (1 k-point for the optics, 31 empty bands) and 9.6 min (50 empty bands) on 4 vCPUs (Intel Xeon).", "Together these used 45 vCPU-minutes."]}}